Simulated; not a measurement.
{"formula": "Tl3SbS3", "space_group": "R3m", "property": "electronic permittivity and Born charges", "method": {"name": "HSE06 perturbation theory, with the ions held, on the structure from r²SCAN+rVV10", "program": "dft", "known_error": "In our tests of HSE06 on 19 crystals without moments, the electronic permittivity was typically 2% from the measured one, and at worst 35% too low."}, "notes": ["The indices and the reflectance, at normal incidence, hold well below the gap and above the vibrations, and the polarisability is by Clausius and Mossotti's relation. A single permittivity is a mean over directions, and the single index and the reflectance follow from the mean electronic permittivity. The principal indices are listed lowest first, and the birefringence is their spread.", "Tensors have x along a and y in the plane of a and b, and a Born tensor is that of the atom at its site's listed position, with a row for each direction of the field.", "The structure's stability wasn't tested in HSE06.", "The values leave out spin–orbit coupling.", "The remaining notes are on the crystal's structure and ground state.", "The gap in r²SCAN+rVV10 is typically 20 to 30% too narrow, by our tests.", "With spin–orbit coupling a gap in r²SCAN+rVV10 is usually too narrow, so it needn't be nearer the real one than the gap without."], "values": {"electronic_permittivity": 8.73, "refractive_index": 2.95, "principal_refractive_indices": [2.805, 3.027, 3.027], "birefringence": 0.221, "reflectance_below_the_gap": 0.244, "electronic_polarisability_Å3_per_formula_unit": 33.3, "electronic_permittivity_tensor": [[9.16, 0, 0], [0, 9.16, 0], [0, 0, 7.87]], "born_charges_e": [{"site": "Tl", "mean": 2.07, "tensor": [[2.12, -0.07, 0.56], [-0.07, 2.04, -0.33], [0.39, -0.23, 2.06]]}, {"site": "Sb", "mean": 2.64, "tensor": [[3.32, 0, 0], [0, 3.32, 0], [0, 0, 1.29]]}, {"site": "S", "mean": -2.95, "tensor": [[-3.05, -0.24, 0.99], [-0.24, -3.33, -0.57], [0.26, -0.15, -2.49]]}]}, "structure": {"cell": {"a": 9.525, "c": 7.39}, "sites": [["Tl", "9b", 0.128, 0.872, 0], ["Sb", "3a", 0, 0, 0.5694], ["S", "9b", 0.13, 0.87, 0.411]], "relaxed_in": "r²SCAN+rVV10", "starting_structure": "a calculated one from the Materials Project"}, "ground_state": {"method": "r²SCAN+rVV10", "program": "dft", "energy_above_hull_meV_per_atom": 0, "magnetic_order": "none"}, "run_times": {"this_property": ["HSE06 single point (7 atoms, 3×3×3 k-mesh): 10 s on 16 vCPUs (AMD EPYC).", "HSE06 DFPT permittivity and Born charges with their ground state (7 atoms, 3×3×3 k-mesh, 6×6×6 k-mesh for the field's response in a reduced basis, 8×8×8 k-mesh for the sum of the electric susceptibility, 2×2×2 k-mesh for the exact exchange in that response): 6.3 min on 32 vCPUs (AMD EPYC).", "Together these used 3.4 vCPU-hours."]}}